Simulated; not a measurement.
{"formula": "ZnCrTi(PO4)3", "space_group": "R3c", "property": "relaxed structure and formation energy", "method": {"name": "r²SCAN+U (U = 1 eV on Cr and 1.4 eV on Ti)", "program": "dft", "known_error": "On oxides and halides with a U in our tests, it missed measured formation enthalpies by 0.03 eV per atom and volumes by 1% on average. Its competing phases and elements may have used any of our builds. Put on one zero, their energies agreed within 0.13 meV per atom in nine of ten, but about one magnetic run in fifty ended in another state."}, "notes": ["A learned potential took the relaxation's first steps, and DFT finished it. No distortion of lower symmetry was looked for, except any that an order of spins or orbitals brings, so the crystal may be unstable against one.", "The hull is built from a list of measured and predicted phases of these elements, in the same method. Most of those were relaxed by a learned potential and then loosely by DFT, which in a few left the potential's cell as it was.", "The energies of the metals with a U, and of O₂, F₂ and Cl₂, each have a shift that is fitted to measured formation enthalpies.", "A label such as O1 counts that element's sites, in the structure's order.", "The formation energy is relative to hcp Zn, Cr's fitted energy, Ti's fitted energy, black P (measured enthalpies usually start from red P or else from white P, which lies higher) and O₂'s fitted energy.", "Our list of phases has no other structure of this formula, so none was compared.", "The relaxed crystal is itself among the listed phases, one from the Materials Project.", "In our tests on oxides, the gap in r²SCAN with a U missed measured ones by 0.5 eV on average, and was about as often too wide as too narrow.", "r²SCAN+U can choose the wrong magnetic order, or give one to a crystal that really has none."], "caution": "Some of these results are doubtful; see the notes after them.", "values": {"formation_energy_eV_per_atom": -2.559, "energy_above_hull_meV_per_atom": 8, "band_gap_eV": 2.47, "gap_is_direct": false, "least_direct_gap_eV": 2.49, "density_g_per_cm3": 3.48, "volume_Å3_per_atom": 11.93, "magnetic_order": "ferromagnetic", "kind_of_order_is_decided_in_this_method": false, "net_moment_μB_per_formula_unit": 3.0, "dimensions_of_bonding": 3, "is_polar": true, "nearest_neighbours_Å": {"P–O": 1.5, "Ti–O": 1.87, "Cr–O": 1.92, "Zn–O": 2.13}, "neighbours": {"Zn": "6 O (3 at 2.13 and 3 at 2.17 Å)", "Cr": "6 O (3 at 1.92 and 3 at 1.99 Å) [CrO₆ octahedron, angles 80 to 97°]", "Ti": "6 O (3 at 1.87 and 3 at 2.04 Å) [TiO₆ octahedron, angles 78 to 97°]", "P": "4 O (1 at 1.50, 2 at 1.54 and 1 at 1.55 Å)", "O1": "1 P at 1.54 Å and 1 Ti at 1.87 Å (P–O–Ti 155°)", "O2": "1 P at 1.55 Å, 1 Ti at 2.04 Å and 1 Zn at 2.17 Å", "O3": "1 P at 1.50 Å and 1 Cr at 1.92 Å (P–O–Cr 154°)", "O4": "1 P at 1.54 Å, 1 Cr at 1.99 Å and 1 Zn at 2.13 Å"}, "shortest_distances_of_other_pairs_Å": {"Zn–Cr": 2.86, "Zn–Ti": 2.98}, "lowest_mixture_of_other_formulas": [{"formula": "TiP2O7", "space_group": "P2_1/c", "share_of_atoms": 0.556, "formation_energy_eV_per_atom": -2.761, "structure_is_by_analogy": true}, {"formula": "Zn3(PO4)2", "space_group": "C2/c", "share_of_atoms": 0.181, "formation_energy_eV_per_atom": -2.224, "structure_is_from": "the Materials Project"}, {"formula": "CrPO4", "space_group": "Imma", "share_of_atoms": 0.167, "formation_energy_eV_per_atom": -2.47, "structure_is_from": "the Materials Project"}, {"formula": "ZnCr2O4", "space_group": "Fd-3m", "share_of_atoms": 0.097, "formation_energy_eV_per_atom": -2.261, "structure_is_from": "the Materials Project"}], "energy_above_that_mixture_meV_per_atom": 8}, "structure": {"cell": {"a": 8.516, "c": 20.511}, "sites": [["Zn", "6a", 0, 0, 0.0003], ["Cr", "6a", 0, 0, 0.1399], ["Ti", "6a", 0, 0, 0.3549], ["P", "18b", 0.0003, 0.2936, 0.2476], ["O", "18b", 0.0051, 0.1925, 0.3093], ["O", "18b", 0.0209, 0.1835, 0.9232], ["O", "18b", 0.1412, 0.4685, 0.8537], ["O", "18b", 0.1668, 0.4852, 0.2417]], "relaxed_in": "r²SCAN+U (U = 1 eV on Cr and 1.4 eV on Ti)", "before_relaxation": {"source": "a calculated one from the Materials Project", "space_group": "R3c", "cell": {"a": 8.593, "c": 20.871}, "sites": [["Zn", "6a", 0, 0, 0], ["Cr", "6a", 0, 0, 0.1406], ["Ti", "6a", 0, 0, 0.3541], ["P", "18b", 0.0004, 0.2938, 0.2476], ["O", "18b", 0.0024, 0.1904, 0.3086], ["O", "18b", 0.0217, 0.1837, 0.9222], ["O", "18b", 0.1377, 0.4691, 0.8538], ["O", "18b", 0.1678, 0.4848, 0.2425]]}}, "notes_on_the_results": {"notes": ["The lowest orders that were compared lie within 1 meV per magnetic atom of each other, so in this method the crystal would order only below about 10 K, if at all, unless other pairs of spins couple more strongly.", "Through its 6 O, Zn shares faces with 1 Cr and 1 Ti, and corners with 6 P. Through its 6 O, Cr shares a face with 1 Zn, and corners with 6 P. Through its 6 O, Ti shares a face with 1 Zn, and corners with 6 P. Through its 4 O, P shares corners with 2 Zn, 2 Cr and 2 Ti.", "The magnetic order is undecided, since the lowest states are too close to rank with confidence.", "The gap depends on the order: in r²SCAN+U and on the same k-points, another state, with opposed spins and no net moment, has a gap that is 0.08 eV wider.", "Occupations of the d shells' natural orbitals, out of 1 for each spin, with U = 1 eV on Cr and 1.4 eV on Ti: Cr, majority 0.98, 0.97 × 2, 0.27 × 2 and minority 0.22 × 2, 0.09 × 2, 0.08; Ti, 0.27 × 2, 0.18 × 2, 0.15 in both spins.", "The band gap runs from the top of the valence bands at the zone-boundary point k = (0, 0.5, 1) in the majority spin to the bottom of the conduction bands at Γ in the other. The least direct gap within one spin lies at the zone-boundary point k = (0, 0.5, 1). Here k is in the reciprocal axes of the conventional cell."]}, "run_times": {"relaxation_and_ground_state": ["The learned potential PET-OMat, first guess at the structure, which DFT may not use (36 atoms): 14 s on 4 vCPUs (Intel Xeon).", "r²SCAN+U single point, 3 runs (36 atoms, spin-polarised): from 37 s (3×3×3 k-mesh, light settings) to 48 s (3×3×3 k-mesh) on 4 vCPUs (AMD EPYC), summing to 2.0 min.", "r²SCAN+U single point, 8 runs (spin-polarised): from 13 s (36 atoms, 3×3×3 k-mesh, light settings) to 2.4 min (72 atoms, 64 k-points) on 16 vCPUs (AMD EPYC), summing to 6.5 min.", "r²SCAN+U relaxation (36 atoms, 3×3×3 k-mesh, spin-polarised, 6 steps): 39 s on 16 vCPUs (AMD EPYC).", "r²SCAN+U single point (36 atoms, 3×3×3 k-mesh, light settings): 39 s on 4 vCPUs (AMD EPYC).", "r²SCAN+U single point with band energies, 2 runs (36 atoms, 128 k-points, spin-polarised): 53 s (bands at 20 k-points) and 57 s (bands at 35 k-points) on 16 vCPUs (AMD EPYC).", "Together these used 2.6 vCPU-hours."]}}